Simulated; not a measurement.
{"formula": "CaLa2Ta2N6", "space_group": "I4/mmm", "property": "band gap", "method": {"name": "HSE06, without phonons or spin–orbit coupling, but for the values that name the coupling", "program": "dft"}, "notes": ["The change that spin–orbit coupling makes to the gap is from HSE06 made self-consistent with it.", "Coordinates of k are in the reciprocal axes of the conventional cell."], "structure": {"cell": {"a": 4.051, "c": 19.847}, "sites": [["Ca", "2a", 0, 0, 0], ["La", "4e", 0, 0, 0.1781], ["Ta", "4e", 0, 0, 0.4007], ["N", "4e", 0, 0, 0.3041], ["N", "8g", 0, 0.5, 0.0839]], "relaxed_in": "r²SCAN", "starting_structure": "a calculated one, made by putting other elements into a structure from the Materials Project or the Crystallography Open Database and relaxing it with the learned potential PET-OMat"}, "values": {"band_gap_eV": 0.77, "gap_type": "indirect", "valence_top_at": "zone-boundary point k = (0.5, 0.5, 0.5)", "conduction_bottom_at": "Γ", "least_direct_gap_eV": 1.0, "least_direct_gap_at": "zone-boundary point k = (0.5, 0.5, 0)", "band_gap_with_spin_orbit_eV": 0.78, "least_direct_gap_with_spin_orbit_eV": 0.98}, "ground_state": {"method": "r²SCAN", "program": "dft", "energy_above_hull_meV_per_atom": 14, "band_gap_eV": 0.29, "band_gap_with_spin_orbit_eV": 0.29, "magnetic_order": "none"}, "notes_on_the_results": {"on_the_method": {"known_error": "In our tests on 27 semiconductors to which it gave under 1 eV, HSE06 missed the measured gap by 0.2 eV on average."}}, "run_times": {"this_property": ["HSE06 single point with band energies, 3 runs (11 atoms): from 11 s (25 k-points, bands at 2 k-points) to 29 s (147 k-points, bands at 3 k-points) on 16 vCPUs (AMD EPYC), summing to 64 s.", "HSE06 single point (11 atoms, 147 k-points): 45 s on 16 vCPUs (AMD EPYC).", "HSE06+SOC single point with band energies (11 atoms, 25 k-points, bands at 2 k-points): 55 s on 16 vCPUs (Intel Xeon).", "Together these used 44 vCPU-minutes."]}}